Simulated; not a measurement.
{"material": "amorphous Si₂₄S₇₆", "family": "selector and phase-change alloys", "design": {"base": "S", "second": "Si", "second_percent": 24, "third": null, "third_percent": 0, "fourth": null, "fourth_percent": 0}, "nominal_atomic_percent": {"S": 76.0, "Si": 24.0}, "method": "A learned potential (a NEP) cooled 6 melts of about 100 atoms (starting temperature 1200 K) at 0.7 K/ps, under 0.3 GPa, and another, PET-MAD, annealed them. r²SCAN+rVV10 then relaxed each glass's atoms and volume at 0 K. The melts were cooled under a load, which was chosen to bring six trial glasses near their measured densities. So fast a quench leaves more disorder than a real glass has, and the composition may really crystallise or unmix. VASP then calculated the cells in r²SCAN+rVV10 at one k-point, without spin. A learned potential proposes how the ions follow a strain or a field, and directions in which it slides are pinned. That can leave one cell's modulus a fifth too high. The moduli are Voigt's averages, an upper bound. Neighbours are counted within 0.4 Å of the sum of their covalent radii but not across four-membered rings, and their means are over the atoms. The mean bond length averages each kind of bond's median. The formation energy is from the elements' crystals and molecules, with no correction. The electrons' responses are plain r²SCAN's. The spectrum is of independent electrons on a finer mesh, with the empty bands raised by HSE06's shift. Tauc's line is fitted where α is 100,000 to 400,000 per cm. The index is at 1550 nm, from that spectrum alone. The index leaves out the defects' absorption, below the Tauc gap or under 0.25 eV in r²SCAN. A nearly gapless cell's index can be a fifth from the others'.", "check_against_measurements": {"summary": "Against measurements on chalcogenide films and glasses, this method's mean error, and its root-mean-square error in a change, were: density 3% low and 4% (32 cases, and 1 with no value); Young's modulus 14% low and 20% (32 cases); index 7% high and 11% (18 cases); dielectric constant κ 4% high and 24% (8 cases, and 2 with no value); Tauc gap 22% low and 29% (27 cases). Over amorphous materials of all sorts, they were 1% high and 2% for 50 bond lengths, and 1% high and 13% for 53 coordination numbers. Between like materials the Tauc gap did no better than predicting no change. There were too few cases to judge dielectric constant κ. No formation energy or thermal conductivity was compared.", "properties": {"density": {"bar": "met", "least_change_taken_as_resolved": "10%"}, "Young's modulus": {"bar": "missed, with an error in a change of 20%, against a bar of 13% and 44% for predicting no change", "least_change_taken_as_resolved": "22%"}, "refractive index": {"bar": "missed, with an error in a change of 11%, against a bar of 3.5% and 22% for predicting no change", "least_change_taken_as_resolved": "13%"}, "mean bond length": {"bar": "missed, with an error in a change of 2.7% among films, against a bar of 2% and 22% for predicting no change", "least_change_taken_as_resolved": "4%"}, "mean coordination number": {"bar": "missed, with an error in a change of 13% (15% among films), against a bar of 10% and 69% for predicting no change", "least_change_taken_as_resolved": "17%"}}, "failed": {"Tauc gap, between like materials": "an error in a change of 29%, against a bar of 9% and 24% for predicting no change"}}, "remarks": ["Tauc's line is fitted to the cells' mean r²SCAN spectrum of independent electrons, raised by that much, where α is 100,000 to 400,000 cm⁻¹."], "density_g_per_cm3": {"mean": 1.868, "standard_error": 0.012, "cells": 6}, "youngs_modulus_gpa": {"mean": 10.641, "standard_error": 1.021, "cells": 5}, "refractive_index": {"mean": 1.872, "standard_error": 0.011, "cells": 4}, "static_dielectric_constant": {"mean": 4.566, "standard_error": 0.06, "cells": 4}, "tauc_gap_ev": {"mean": 3.046, "standard_error": 0.075, "cells": 4}, "mean_coordination": {"mean": 2.48, "standard_error": 0.0, "cells": 6}, "mean_bond_length_angstrom": {"mean": 2.12, "standard_error": 0.001, "cells": 6}, "formation_energy_ev_per_atom": {"mean": -0.447, "standard_error": 0.003, "cells": 6}, "neighbours": {"S": {"S": {"number": 0.737, "median_distance_angstrom": 2.068}, "Si": {"number": 1.263, "median_distance_angstrom": 2.136}}, "Si": {"S": {"number": 4.0, "median_distance_angstrom": 2.136}}}, "spectrum": {"note": "Near and below the gap it includes the defect states that so fast a quench leaves.", "photon_energy_ev": [2.0, 2.5, 3.0, 3.5, 4.0, 4.5, 5.0, 5.5, 6.0], "epsilon_2": [0.0, 0.0, 0.006, 0.263, 0.782, 1.361, 1.954, 2.701, 3.187]}, "notes_on_the_results": {"remarks": ["Cell 2 gave no elastic constants. They came out unstable, which this method's noise can cause.", "HSE06's highest filled and lowest empty levels at Γ, which may be a defect's, lie 3.16, 3.10, 3.31, 3.04 eV apart in the cells. It puts the six levels on each side of the gap 0.85 eV further apart, on average, than r²SCAN does.", "The cells' own indices are 1.840, 1.883, 1.880, 1.886, and those cells' mean density is 1.860 g/cm³."]}, "run_times": ["melt and quench on a learned NEP in LAMMPS, and an anneal on PET-MAD-S 1.6, 6 runs (100 atoms): 703 to 1,522 s each on 4 vCPUs (AMD EPYC, Intel Xeon).", "r²SCAN+rVV10 relaxation in VASP, 6 runs (100 atoms): 220 to 1,045 s each on 16 vCPUs (AMD EPYC, Intel Xeon).", "r²SCAN response to a field in VASP, 4 runs (100 atoms): 855 to 1,956 s each on 16 vCPUs (AMD EPYC, Intel Xeon).", "r²SCAN+rVV10 force constants in VASP, 4 runs (100 atoms): 441 to 640 s each on 16 vCPUs (AMD EPYC, Intel Xeon).", "r²SCAN+rVV10 elastic constants in VASP, 5 runs (100 atoms): 710 to 1,069 s each on 16 vCPUs (AMD EPYC, Intel Xeon).", "HSE06 levels in VASP, 4 runs (100 atoms): 120 to 160 s each on 16 vCPUs (AMD EPYC, Intel Xeon).", "r²SCAN optical spectrum in VASP, 4 runs (100 atoms): 339 to 456 s each on 16 vCPUs (Intel Xeon).", "r²SCAN+rVV10 elastic constants in VASP, with no result: 796 s on 16 vCPUs (Intel Xeon)."]}